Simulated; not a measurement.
{"formula": "InNbO4", "space_group": "C2/m", "property": "Seebeck coefficient against doping and temperature", "of": {"carriers": "electrons"}, "method": {"name": "Boltzmann equation at a constant relaxation time, on r²SCAN's bands with spin–orbit coupling", "program": "The DFT code and BoltzTraP2 26.3.1", "known_error": "In our only tests with gaps over 1 eV in r²SCAN, on three oxides and TiCoSb, whose gaps reach 2.2 eV, it fell short of all 14 measured coefficients, typically by a third."}, "notes": ["BoltzTraP2 interpolated the bands from 336 k-points that symmetry leaves distinct, and misses further points near the edges by about 1 meV.", "Each mass is that of one parabolic band with as many electrons and the same conductivity or Seebeck coefficient.", "While one sign of carrier conducts, the coefficient depends on how the relaxation time changes with energy, and not on its length. The second set of values has scattering in proportion to the density of states, which in doped crystals missed measurements by more, nearly always falling short, and sometimes had the wrong sign.", "Doping only moves the Fermi level in the static crystal's bands, which is crude at 10²¹ per cm³. Phonon drag and polarons are left out, and whether the crystal can be so doped or so heated isn't calculated.", "The remaining notes are on the crystal's structure and ground state.", "In a wide-gap oxide of Ti, V, Nb, Ta, Mo or W, the gap in r²SCAN is typically 0 to 15% below the measured edge of absorption, by our tests."], "caution": "Some of these results are doubtful; see the notes after them.", "structure": {"cell": {"a": 13.252, "b": 3.89, "c": 6.967, "beta": 107.35}, "sites": [["In", "4i", 0.1942, 0, 0.2986], ["Nb", "4i", 0.0985, 0, 0.7177], ["O", "4i", 0.0502, 0, 0.3695], ["O", "4i", 0.1312, 0, 0.9877], ["O", "4i", 0.2468, 0, 0.6472], ["O", "4i", 0.3731, 0, 0.3051]], "relaxed_in": "r²SCAN", "starting_structure": "a calculated one from the Open Quantum Materials Database"}, "values": {"net_doping_per_cm3": [1e+18, 1e+19, 1e+20, 1e+21], "seebeck_coefficient_microvolt_per_K": {"300 K": [-722, -523, -326, -137], "600 K": [-780, -582, -383, -184], "900 K": [-805, -606, -408, -207]}, "seebeck_coefficient_with_scattering_by_density_of_states_microvolt_per_K": {"300 K": [-696, -498, -302, -114], "600 K": [-757, -558, -360, -162], "900 K": [-788, -590, -391, -192]}, "seebeck_coefficient_by_axis_microvolt_per_K": {"best conducting": {"300 K": [-725, -527, -329, -137], "600 K": [-780, -582, -383, -183], "900 K": [-804, -606, -407, -206]}, "second": {"300 K": [-670, -471, -274, -104], "600 K": [-763, -565, -369, -193], "900 K": [-816, -617, -420, -225]}, "third": {"300 K": [-766, -568, -373, -191], "600 K": [-802, -604, -403, -182], "900 K": [-807, -608, -409, -206]}}, "conductivity_over_relaxation_time_1e18_per_ohm_m_s": {"300 K": [0.011, 0.11, 1.1, 11], "600 K": [0.011, 0.11, 1.1, 10], "900 K": [0.0093, 0.093, 0.93, 8.9]}, "conductivity_over_relaxation_time_by_axis_1e18_per_ohm_m_s": {"best conducting": {"300 K": [0.029, 0.29, 3.0, 31], "600 K": [0.029, 0.29, 2.9, 28], "900 K": [0.025, 0.25, 2.5, 24]}, "second": {"300 K": [0.0027, 0.027, 0.26, 1.8], "600 K": [0.0019, 0.019, 0.19, 1.8], "900 K": [0.0016, 0.016, 0.16, 1.6]}, "third": {"300 K": [0.00071, 0.0071, 0.072, 0.87], "600 K": [0.00098, 0.0098, 0.098, 0.97], "900 K": [0.0009, 0.009, 0.089, 0.83]}}, "fermi_level_above_the_conduction_band_bottom_eV": {"300 K": [-0.15, -0.1, -0.03, 0.05], "600 K": [-0.36, -0.24, -0.12, 0.02], "900 K": [-0.58, -0.4, -0.22, -0.02]}, "conductivity_mass_in_electron_masses": {"300 K": [2.6, 2.6, 2.6, 2.5], "600 K": [2.7, 2.7, 2.7, 2.7], "900 K": [3.0, 3.0, 3.0, 3.2]}, "seebeck_mass_in_electron_masses": {"300 K": [5.9, 5.9, 5.8, 5.4], "600 K": [4.6, 4.6, 4.6, 4.2], "900 K": [3.7, 3.7, 3.7, 3.4]}, "highest_power_factor_over_relaxation_time_1e10_W_per_m_K2_s": {"300 K": 21, "600 K": 35, "900 K": 38}, "doping_at_that_power_factor_per_cm3": {"300 K": 9e+20, "600 K": 1e+21, "900 K": 1e+21}, "seebeck_coefficient_at_that_power_factor_microvolt_per_K": {"300 K": -145, "600 K": -184, "900 K": -207}, "gap_of_these_bands_eV": 3.99}, "ground_state": {"method": "r²SCAN", "program": "dft", "energy_above_hull_meV_per_atom": 45, "magnetic_order": "none"}, "notes_on_the_results": {"notes": ["The bands have a gap of 3.99 eV, against a gap of 3.99 eV without spin–orbit coupling.", "Within 0.3 eV of their bottom, the conduction bands have minima at the zone-boundary point k = (1, 0, 0) (one valley), at a point near k = (0.01, 0.26, 0) (2 valleys, 0.08 eV higher), at a point near k = (0.99, 0.28, −0.5) (2 valleys, 0.09 eV higher) and at Γ (one valley, 0.30 eV higher). Here k is in the reciprocal axes of the conventional cell. Valleys with a barrier of under 15 meV between them count as one.", "The values without an axis are for grains of all orientations side by side. In so low a symmetry the axes are the conductivity's principal ones, which are found anew at each doping and temperature. It can conduct under 5% as well along the third as it does at best, so the coefficient there is of little use.", "The highest power factor is sought among the dopings of 10¹⁷ to 10²¹ per cm³ that give the coefficient the carriers' own sign, and leave the Fermi level within 0.5 eV of the gap. At 600 and 900 K it is still rising at one of those limits.", "The remaining notes are on the crystal's structure and ground state.", "The crystal lies 45 meV per atom above another structure of this formula, a measured one (COD 1524100) in space group P2/c."]}, "run_times": {"this_property": ["r²SCAN+SOC single point with band energies, 2 runs (12 atoms, 72 k-points): 14 s (bands at 72 k-points) and 39 s (bands at 304 k-points) on 16 vCPUs (AMD EPYC).", "BoltzTraP2, band interpolation and Boltzmann transport (12 atoms, 14 bands, 336 irreducible k-points): 6 s on 4 vCPUs (AMD EPYC).", "BoltzTraP2, band interpolation and search for valleys (12 atoms, 14 bands, 336 irreducible k-points): 4 s on 4 vCPUs (AMD EPYC).", "Together these used 15 vCPU-minutes."]}}